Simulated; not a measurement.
{"formula": "Y6In2O", "space_group": "Fm-3m", "property": "magnetic moments under pressure", "method": {"name": "r²SCAN, from cells of slightly less and more volume with the shape and atoms relaxed, at 0 K", "program": "dft", "known_error": "In our tests of r²SCAN on three strongly magnetic metals, the net moment's fall with pressure was within 12% of the measured one in two of them, but three times too small in YFe₂, and in 29 crystals whose d ln m/d ln V was 1 or more, another meta-GGA found no magnetic order in half, and typically differed by a factor of two in the rest."}, "caution": "Some of these results are doubtful; see the notes after them.", "structure": {"cell": {"a": 9.701}, "sites": [["Y", "24e", 0.2492, 0, 0], ["In", "8c", 0.25, 0.25, 0.25], ["O", "4a", 0, 0, 0]], "relaxed_in": "r²SCAN", "starting_structure": "a calculated one from the Alexandria database"}, "values": {"log_moment_slope_with_log_volume": null, "hydrostatic_bulk_modulus_GPa": 64.7}, "ground_state": {"method": "r²SCAN", "program": "dft", "energy_above_hull_meV_per_atom": 57, "magnetic_order": "ferromagnetic", "kind_of_order_is_decided_in_this_method": false}, "notes_on_the_results": {"notes": ["With 2% less and more volume (steps of 0.02 in ln V), and the shape and atoms relaxed, in the same magnetic order, the pressure changes by +1.35 and −1.24 GPa, which is a bulk modulus of 64.7 GPa.", "The integral of the spin density's size, which is 0.42 μB per atom, changes by −2.33% when squeezed and by +3.99% when stretched. Those make no single slope, as where the spin state changes. The squeezed side alone gives a d ln m/d ln V of 1.17 and the stretched side 1.99, and neither counts as a result.", "The remaining notes are on the crystal's structure and ground state.", "The magnetic order is undecided, since the lowest states are too close to rank with confidence. DFT often gives a metal weak moments that the real one lacks, so this one's may not be real."]}, "run_times": {"this_property": ["r²SCAN relaxation in a fixed cell, 3 runs (9 atoms, 7×7×7 k-mesh, spin-polarised, 3 steps): 11 to 15 s each on 16 vCPUs (AMD EPYC), summing to 40 s."]}}